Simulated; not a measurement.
{"formula": "Mg2OSe", "space_group": "Pmmn", "property": "point defect", "of": {"defect": "Se on O's site"}, "method": {"name": "HSE06 supercell at one k-point, with the atoms held where r²SCAN left them after a search in PBEsol, and corrected for its size", "program": "VASP 6.6.1, with our DFT code for the band gap and the permittivities, and pydefect 0.10.1 for the correction", "known_error": "This sort of defect wasn't checked systematically, but donors' levels deeper than 0.1 eV were 0.3 eV from measured ones on average, and anion vacancies' 0.5 eV; it binds localised holes less deeply than our study in r²SCAN, by up to 2 eV in the widest gaps."}, "notes": ["Charges from +2 to −2 were calculated, in a supercell of 64 atoms whose images lie 10.9 Å apart. There, at one mean-value k-point, away from Γ, VASP relaxed 15 defect structures with PBEsol, and then, with r²SCAN, the best at each charge that the defect held. A relaxation stops, often at its first step in the second functional, once it is predicted to gain under 4 meV more in the first or 8 meV in the second, and that gain is counted. One that runs out of steps may have up to 50 meV left. The size correction (after Kumagai and Oba) uses a static permittivity of 12.6 to 15.2 by axis.", "An electron that might trap itself beside it wasn't sought.", "The remaining notes are on the crystal's structure and ground state.", "The gap in r²SCAN is typically 20 to 30% too narrow, by our tests."], "caution": "Some of these results are doubtful; see the notes after them.", "values": {"stable_charges": null, "transition_levels": null}, "structure": {"origin_choice": 2, "cell": {"a": 3.684, "b": 4.047, "c": 8.092}, "sites": [["Mg", "2a", 0.25, 0.25, 0.1697], ["Mg", "2b", 0.25, 0.75, 0.4538], ["O", "2a", 0.25, 0.25, 0.4237], ["Se", "2a", 0.25, 0.25, 0.8339]], "relaxed_in": "r²SCAN", "starting_structure": "a calculated one from the Alexandria database"}, "ground_state": {"method": "r²SCAN", "program": "our DFT code", "energy_above_hull_meV_per_atom": 71, "magnetic_order": "none"}, "notes_on_the_results": {"notes": ["VASP then ran HSE06 on two of the defect's structures and on the perfect cell, with the atoms held. Those are the states that were stable in r²SCAN or might become so, and the hybrid hasn't tested any other charge. The valence-band top is the perfect cell's highest level, moved by r²SCAN's step from its k-point to the true top, and the gap of 3.6 eV is HSE06's by our DFT code.", "Its levels in HSE06 aren't settled, since the study in r²SCAN, with self-interaction taken out, traps a hole on it, and the hybrid binds it less than that study does, and by under 0.6 eV if at all, on a structure from that study.", "Counting from the valence-band top, the study from r²SCAN's energies, in the same gap, has (+1/0) at 0.51 eV. That study's energy at a charge of +1 isn't plain r²SCAN's, whose self-interaction tends to spread a carrier. The trapped hole's energy is taken from its orbital, as calculated in the same structure without that carrier.", "These further numbers aren't settled. By HSE06's own states, at +1 and 0, (+1/0) lies 0.14 eV above the valence-band top."]}, "run_times": {"this_property": ["Our DFT code, r²SCAN single point (8 atoms, 72 k-points): 5 s on 4 vCPUs (Intel Xeon 6975P-C).", "Our DFT code, HSE06 single point with band energies (8 atoms, 75 k-points, bands at 3 k-points): 28 s on 16 vCPUs (Intel Xeon).", "Our DFT code, r²SCAN single point with band energies (8 atoms, 160 k-points, bands at 4 k-points): 5 s on 4 vCPUs (AMD EPYC 9R45).", "Our DFT code, r²SCAN DFPT Γ-point phonons, permittivity and Born charges with their ground state (8 atoms, 72 k-points, 500-point k-mesh for the density and further k-points of its own for the field's response): 26 s on 16 vCPUs (AMD EPYC).", "pydefect, finite-size charge corrections, 21 runs: 2 to 6 s each on 4 vCPUs, summing to 55 s.", "Its runs, timed or not, include those on the perfect crystal, and the semilocal search for the defect's structures."]}}